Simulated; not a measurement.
{"formula": "La2Mn3RhP4", "space_group": "P-4m2", "property": "electric field gradients and quadrupole couplings", "method": {"name": "r²SCAN", "program": "dft", "known_error": "In our tests on 74 crystals, none a known magnet or with a U, 83 quadrupole couplings lay typically 10% from the measured ones, but small ones can be far off, and in four salts with nearly degenerate d orbitals Fe's Mössbauer splittings were mostly 1.6 to 3 times too large."}, "notes": ["The gradients are for atoms at rest. Vzz is the tensor's principal value of largest size. A coupling is the size of eQVzz/h, for the isotope's tabulated quadrupole moment Q (Stone, IAEA, INDC(NDS)-0833, 2021). A site's number counts its element's sites in the structure's order.", "The gradients are those of the magnetic state, whose order, uneven filling of the orbitals or slight distortion can give a site a gradient or an asymmetry that the structure's symmetry forbids. Where it makes a site's atoms differ, the largest is given. An NQR line leaves out the hyperfine field of that order, which would split it.", "The remaining notes are on the crystal's structure and ground state.", "r²SCAN can give a metal moments that are too large, or that the real one lacks, and can choose the wrong order."], "caution": "Some of these results are doubtful; see the notes after them.", "values": {"sites": {"La": {"Vzz_1e21_V_per_m2": -0.97, "asymmetry": 0.98, "isotope": "139La", "quadrupole_coupling_size_MHz": 4.82, "highest_NQR_line_MHz": 0.927}, "Mn1": {"Vzz_1e21_V_per_m2": 2.92, "asymmetry": 0.0, "Vzz_axis": "along c", "isotope": "55Mn", "quadrupole_coupling_size_MHz": 23.3, "highest_NQR_line_MHz": 7.0}, "Mn2": {"Vzz_1e21_V_per_m2": 2.74, "asymmetry": 0.0, "Vzz_axis": "along c", "isotope": "55Mn", "quadrupole_coupling_size_MHz": 21.9, "highest_NQR_line_MHz": 6.56}, "Mn3": {"Vzz_1e21_V_per_m2": 2.22, "asymmetry": 0.0, "Vzz_axis": "along c", "isotope": "55Mn", "quadrupole_coupling_size_MHz": 17.7, "highest_NQR_line_MHz": 5.31}, "Rh": {"Vzz_1e21_V_per_m2": 5.8, "asymmetry": 0.0}, "P1": {"Vzz_1e21_V_per_m2": -3.19, "asymmetry": 0.36}, "P2": {"Vzz_1e21_V_per_m2": 1.31, "asymmetry": 0.08}}}, "structure": {"cell": {"a": 3.942, "c": 11.756}, "sites": [["La", "2g", 0, 0.5, 0.2591], ["Mn", "1a", 0, 0, 0], ["Mn", "1b", 0.5, 0.5, 0], ["Mn", "1c", 0.5, 0.5, 0.5], ["Rh", "1d", 0, 0, 0.5], ["P", "2g", 0, 0.5, 0.6156], ["P", "2g", 0, 0.5, 0.8832]], "relaxed_in": "r²SCAN", "starting_structure": "a calculated one, made by putting other elements into a structure from the Materials Project or the Crystallography Open Database and relaxing it with the learned potential PET-OMat"}, "ground_state": {"method": "r²SCAN", "program": "dft", "energy_above_hull_meV_per_atom": 52, "magnetic_order": "ferrimagnetic", "kind_of_order_is_decided_in_this_method": false}, "notes_on_the_results": {"notes": ["By Löwdin's projections, Mn1's d orbitals hold 5.65 electrons, and dxy + dx²−y² − (dxz + dyz)/2 − dz² is +0.04, with z along the axis of Vzz; Mn2's d orbitals hold 5.65 electrons, and dxy + dx²−y² − (dxz + dyz)/2 − dz² is +0.04, with z along the axis of Vzz; Mn3's d orbitals hold 5.63 electrons, and dxy + dx²−y² − (dxz + dyz)/2 − dz² is +0.01, with z along the axis of Vzz. These counts move charge from anions to cations, so they compare only between sites with like neighbours, and to about 0.03 electron. A positive imbalance makes Vzz more positive, but uneven p orbitals, which aren't counted, often outweigh it.", "At La, Rh, P1 and P2, a coarser mesh of k-points may change the gradient by up to a quarter, or by 0.04 × 10²¹ V/m² where it is small.", "Where the asymmetry is near 1, Vzz's sign and axis say little.", "The remaining notes are on the crystal's structure and ground state.", "The magnetic order is undecided, since the lowest states are too close to rank with confidence."]}, "run_times": {"this_property": ["r²SCAN single point with electric field gradients, 2 runs (10 atoms, spin-polarised): 64 s (1,014 k-points) and 1.9 min (2,250 k-points) on 16 vCPUs (AMD EPYC).", "r²SCAN single point (10 atoms, 800 k-points, spin-polarised): 60 s on 16 vCPUs (AMD EPYC).", "Together these used 64 vCPU-minutes."]}}